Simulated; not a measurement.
{"formula": "LiNO3", "space_group": "R-3c", "property": "relaxed structure and ground state", "method": {"name": "SCAN", "program": "VASP 6.6.1", "in_general": "The crystal is relaxed with density functional theory in VASP, a plane-wave PAW code, using SCAN, a meta-GGA functional, with spin. DFT starts from a learned potential's guess (PET-MAD or PET-OMat) where that lies near the starting structure, and from the starting structure too where the guess goes far. A few collinear magnetic orders are tried wherever a moment survives, and the relaxation keeps the starting symmetry unless such an order lowers it. All this is at 0 K, for perfectly ordered crystals, without zero-point energy, spin–orbit coupling, a Hubbard U or long-range dispersion forces. VASP gives the energies, forces and stresses, and our own optimiser moves the atoms and the cell, with the stress corrected for the finite cutoff."}, "values": {"volume_Å3_per_atom": 9.34, "density_g_per_cm3": 2.45, "formation_energy_eV_per_atom": -1.048, "band_gap_eV": 3.64, "least_direct_gap_eV": 4.0, "magnetic_order": "none"}, "structure": {"cell": {"a": 4.662, "c": 14.878}, "sites": [["Li", "6b", 0, 0, 0], ["N", "6a", 0, 0, 0.25], ["O", "18e", 0.2677, 0, 0.25]], "relaxed_in": "SCAN", "starting_structure": "a calculated one from the Materials Project", "before_relaxation": {"space_group": "R-3c", "cell": {"a": 4.655, "c": 14.836}, "sites": [["Li", "6b", 0, 0, 0], ["N", "6a", 0, 0, 0.25], ["O", "18e", 0.2702, 0, 0.25]]}}, "notes_on_the_results": {"notes": ["Relaxed LiNO₃: space group R-3c, 10 atoms in the primitive cell, 9.34 Å³ per atom, 2.45 g/cm³", "Neighbours: Li has 6 O at 2.13 Å [LiO₆ octahedron]. N has 3 O at 1.25 Å. O has 1 N at 1.25 Å and 2 Li at 2.13 Å. The shortest Li–Li distance is 3.66 Å.", "Formation energy: −1.048 eV per atom, from bcc Li (space group Im-3m), N₂ molecules and O₂ molecules.", "Magnetism: no moments survive from a start with parallel spins.", "Band gap (SCAN): 3.64 eV, indirect, from a point near k = (0.24, 0.38, 1) to a point near k = (0, 0, 0.72). The least direct gap is 4.00 eV, at the zone-boundary point k = (0, 0.5, 1). Here k is in the reciprocal axes of the conventional cell."]}, "run_times": {"this_calculation": ["VASP, SCAN single point, 2 runs (10 atoms): 1.7 min (245 k-points) and 2.4 min (4×4×4 k-mesh, spin-polarised, light settings) on 4 vCPUs (AMD EPYC).", "The learned potential PET-OMat, finite-difference Hessian to precondition DFT's relaxation (10 atoms): 9 s on 4 vCPUs (AMD EPYC).", "VASP, SCAN relaxation (10 atoms, 4×4×4 k-mesh, 3 steps): 4.0 min on 4 vCPUs (AMD EPYC).", "VASP, SCAN single point with band energies (10 atoms, 100 k-points, bands at 174 k-points): 8.7 min on 4 vCPUs (AMD EPYC).", "Together these used 68 vCPU-minutes."]}}